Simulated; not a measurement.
{"formula": "Zr4AuInN2", "space_group": "P-6m2", "property": "orbital make-up of the electronic states", "method": {"name": "r²SCAN, with Löwdin's projections of the states", "program": "our DFT code", "known_error": "In our tests on 61 crystals, our DFT code and VASP agreed within 0.05 eV on a centre and 1 point on a share nine times in ten, but another choice of orbitals often changes a share by 10 to 60% of itself, and typically moves a centre by 0.1 eV, or by 0.3 for an early metal's d and 0.7 for a metal's p."}, "notes": ["Our DFT code projects the states on free atoms' orbitals, made orthogonal by Löwdin's method, and our own script averages over energy, so counts and shares are approximate.", "A shell's centre is the mean energy of the middle 80% of its filled states, over all its element's atoms, and its marks are the means around their 10% and 90% points. Its count includes its share of the bonds, so a formally empty shell has one too.", "What a shell has below the lowest energy that is counted, as in the 2s bands of N, O and F, is left out, so its count can be short.", "Energies are from the Fermi level, and states are counted down to −12 eV, or −17 for In 5s. A shell may have gaps between its marks, so its centre is a mean and needn't be a level. Weight in a distant band can pull a mark far out, and the centre too.", "Densities of states are of both spins, and are converged to about 5%, except beside narrow peaks and in dips. Those at the Fermi level are averaged over about 0.1 eV, so beside a steep edge they take in its tail.", "The rest of the states lies in shells that aren't named, such as most elements' outer s, or in no orbital, as between the atoms. Most metals' empty p shells aren't projected on, so their neighbours' counts and shares take in part of that weight.", "These states are calculated without spin–orbit coupling, which would split Au 5d and In 5p."], "values": {"filled_shells": {"Zr 4d": {"electrons_per_atom": 2.8, "centre_eV": -2.7, "lower_mark_eV": -5.8, "upper_mark_eV": -0.3}, "Au 5d": {"electrons_per_atom": 9.5, "centre_eV": -4.6, "lower_mark_eV": -5.5, "upper_mark_eV": -3.3}, "In 5s": {"electrons_per_atom": 1.2, "centre_eV": -5.54, "lower_mark_eV": -8.1, "upper_mark_eV": -2.6}, "In 5p": {"electrons_per_atom": 2.2, "centre_eV": -2.58, "lower_mark_eV": -6.5, "upper_mark_eV": -1.0}, "N 2p": {"electrons_per_atom": 4.1, "centre_eV": -5.24, "lower_mark_eV": -6.2, "upper_mark_eV": -4.1}}, "states_at_the_fermi_level_per_eV_per_atom": 0.41, "mean_states_per_eV_per_atom_in_ranges_from_the_fermi_level": {"−1.5 to 0 eV": 0.54, "−0.3 to 0 eV": 0.56, "0 to 0.3 eV": 0.37, "0 to 1.5 eV": 0.42}, "shares_at_the_fermi_level_percent": {"Zr 4d": 73, "In 5p": 5, "N 2p": 5, "Au 5d": 4, "the rest": 13}, "states_at_the_fermi_level_per_eV_per_atom_of_its_element": {"Zr 4d": 0.6, "Au 5d": 0.11, "In 5s": 0.015, "In 5p": 0.16, "N 2p": 0.078}}, "structure": {"cell": {"a": 3.306, "c": 14.372}, "sites": [["Zr", "2g", 0, 0, 0.3281], ["Zr", "2h", "1/3", "2/3", 0.1557], ["Au", "1a", 0, 0, 0], ["In", "1d", "1/3", "2/3", 0.5], ["N", "2i", "2/3", "1/3", 0.2413]], "relaxed_in": "r²SCAN", "starting_structure": "a calculated one from the Open Quantum Materials Database"}, "ground_state": {"method": "r²SCAN", "program": "our DFT code", "energy_above_hull_meV_per_atom": 55, "magnetic_order": "none"}, "notes_on_the_results": {"notes": ["Within 1.5 eV of the Fermi level the density of states, per eV and atom and averaged over about 0.1 eV, is highest (0.81) at the lower end of that range. Within 1.5 eV of the Fermi level it is lowest (0.20) at −0.70 eV."]}, "run_times": {"this_property": ["Our DFT code, r²SCAN single point with density of states (8 atoms, 432 k-points, 2,645-point k-mesh for the density of states): 46 s on 4 vCPUs (AMD EPYC)."]}}